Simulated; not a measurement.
{"material": "amorphous SiO₂/largely crystalline HfO₂ with an oxide layer of 50% B and 50% Sc", "family": "dipole layers between amorphous silica and largely crystalline hafnia", "design": {"dopant": "B", "codopant": "Sc", "share": 50}, "added_cations_1e14_per_cm2": {"B": 3.63, "Sc": 3.63}, "method": "Learned potentials made this structure. NEP89 quenched the two films, and PET-MAD relaxed them, and then, with every mass set to 25 u, melted the middle of the stack at 5000 K, held it at 3200 K for 4.5 ps, cooled it to 1400 K in 9 ps and then to 100 K, and relaxed it. r²SCAN at 500 eV (PAW, Γ point, dipole correction) then relaxed it for up to 12 steps, towards 0.12 eV/Å. Atoms tagged 0 stayed where the potentials put them, and those tagged 2 moved as one body. The undoped stacks' and crystalline oxides' values were calculated beforehand in the DFT code, with the same PAW files. A threshold shift is the vacuum step of a blank, which is the same stack with a layer of HfO₂, less this stack's.", "check_against_measurements": "This method missed its check: for six elements, differences between mean shifts were 0.32 V off, where 0.25 was allowed and predicting no change gives 0.44. That supports a large change's direction, and not its size. The other quantities are unchecked. No measured shift was compared for B. Measured with Sc alone, in other stacks: −0.05 V for a whole film of its oxide, with fixed charge taken out (Adachi et al., ECS Transactions 11(4), 157, 2007).", "limits": "There is no silicon channel, gate metal or fixed charge, and the layer was put at the interface by hand. The potentials have no explicit long-range electrostatics. PET-MAD's energies favour large dipoles more than r²SCAN's do, so it probably exaggerates differences between layers. The slab's free faces can set its gap. The melt's height is fixed by an assumed volume for each oxide, which the added thickness mostly repeats.", "note": "This is one small glass. Its step scatters from glass to glass by 0.6 to 1.2 V, depending on the layer, so only the mean of many is a prediction. A state's shares are as the DFT code divides it among the atoms, and another division would give other shares.", "zero_of_the_shifts": "The blank only adds HfO₂ to HfO₂, which should shift nothing, yet its vacuum step lies 0.26 ± 0.05 V from that of the stack with no layer, for an unknown cause. So the zero of these shifts is unsure by about that much, and those from the blank were mostly more negative than the measured ones. This layer's mean shift is negative from the blank and positive from the stack with no layer, so the calculation doesn't show which way it moves a threshold.", "threshold_shift_of_all_cells_V": {"mean": -0.208, "standard_error": 0.075, "cells": 126, "mean_from_the_stack_with_no_layer": 0.061}, "r2SCAN": {"vacuum_step_hafnia_less_silica_eV": -3.024, "slab_gap_eV": 0.878, "highest_filled_state_shares": {"Si": 0.07, "O": 0.93, "Hf": 0.0, "Sc": 0.0, "B": 0.0}, "lowest_empty_state_shares": {"Si": 0.0, "O": 0.39, "Hf": 0.57, "Sc": 0.04, "B": 0.0}, "threshold_shift_V": 1.049, "largest_force_left_eV_per_angstrom": 0.553, "dopants": {"B": {"effective_coordination_number": 2.92, "oxygen_bond_angstrom": 1.357, "share_of_its_oxygens_on_Si": 0.45, "share_of_its_oxygens_on_Hf": 0.27}, "Sc": {"effective_coordination_number": 4.65, "oxygen_bond_angstrom": 2.06, "share_of_its_oxygens_on_Si": 0.35, "share_of_its_oxygens_on_Hf": 0.59}}, "Si_O_Si_bridges": 42, "oxygens_on_one_Si": 12, "O_O_bonds": 0}, "structure_from_the_learned_potentials": {"cell_angstrom": [10.5, 10.5, 29.0], "elements": "Si Si O O O Si O Si Si O O Si O O Si O O O O O O Si O O Si Si Si Si O O O Si O O O O Si O Si O O O O O Si O O O Si O O Si O Si O O Si O O O Si O Si O O O O O Si O Si O O O O Hf O Hf O Hf O O Hf O Hf Hf O O Hf O O O Hf O Hf O Hf O O O Hf O Hf O Hf Hf O Hf O O O O O O O O O O O O Hf O O O O Hf Hf O O Hf O O O Hf Hf Hf O Hf O O Hf O O O Sc O O O B Sc O O O O O O Sc O Sc O B B B O", "tags": "01101100010001111011011010111101100111011111110010010011101000001100010021211111222212222112121221111122111221211121212122121212122221222111221111111111111111111111", "positions_angstrom": [[5.265, 9.789, 6.38], [7.501, 5.717, 9.447], [1.399, 6.399, 13.178], [4.364, 3.748, 6.785], [8.501, 5.025, 10.558], [1.527, 4.927, 12.484], [2.082, 4.79, 7.436], [4.171, 7.804, 8.394], [0.012, 1.104, 7.107], [3.344, 9.721, 12.128], [4.382, 6.175, 8.113], [0.307, 8.926, 6.116], [2.952, 1.602, 7.59], [9.022, 1.426, 13.231], [9.893, 8.982, 11.166], [4.721, 2.677, 11.327], [5.351, 5.207, 12.186], [5.263, 8.869, 7.758], [9.665, 2.623, 10.899], [9.3, 10.488, 11.124], [6.665, 4.502, 8.906], [4.573, 9.193, 11.138], [1.755, 2.922, 9.334], [0.81, 10.486, 6.219], [9.863, 1.334, 11.838], [8.231, 9.89, 6.352], [0.98, 6.874, 14.666], [6.156, 6.64, 12.054], [2.92, 4.683, 11.708], [1.016, 9.103, 11.268], [0.596, 0.721, 8.605], [4.299, 3.982, 12.216], [8.461, 9.423, 14.194], [3.448, 6.298, 5.744], [4.139, 8.991, 5.454], [9.47, 8.149, 12.488], [1.743, 10.107, 12.307], [5.368, 0.066, 10.671], [2.056, 1.378, 8.923], [2.415, 7.286, 15.313], [9.404, 8.163, 9.915], [3.916, 9.986, 18.139], [6.743, 6.777, 10.538], [7.075, 0.903, 15.05], [9.838, 4.181, 10.423], [1.407, 3.813, 13.661], [1.498, 8.148, 5.324], [10.365, 4.466, 8.912], [8.57, 0.535, 14.531], [6.758, 9.815, 5.694], [2.825, 8.132, 7.535], [4.709, 1.528, 10.174], [8.307, 6.558, 8.205], [2.994, 7.885, 5.928], [4.028, 8.269, 9.928], [3.155, 0.888, 10.004], [2.604, 3.32, 14.655], [8.932, 0.849, 6.744], [10.278, 8.004, 14.726], [9.318, 9.075, 5.426], [3.603, 5.219, 7.005], [0.397, 2.699, 6.997], [4.455, 2.186, 7.392], [5.073, 0.924, 6.555], [0.989, 1.054, 12.111], [0.354, 4.864, 11.446], [5.297, 2.321, 8.791], [10.45, 8.149, 7.534], [1.056, 3.74, 8.105], [5.2, 8.06, 12.184], [9.045, 8.014, 8.363], [8.076, 9.159, 7.786], [2.166, 5.697, 23.616], [7.511, 9.878, 18.083], [9.161, 5.697, 23.612], [9.156, 8.629, 18.325], [5.64, 5.208, 15.989], [3.935, 6.124, 19.628], [0.719, 4.961, 17.765], [7.391, 0.753, 19.543], [9.154, 2.888, 23.672], [2.16, 0.446, 23.622], [0.412, 1.738, 23.25], [0.416, 0.485, 21.666], [8.996, 3.291, 18.273], [9.168, 9.576, 22.152], [9.166, 0.448, 23.624], [0.411, 3.211, 21.864], [3.913, 6.987, 23.248], [7.31, 2.177, 17.993], [3.965, 4.853, 18.075], [5.663, 8.137, 23.675], [7.398, 6.057, 19.51], [5.659, 0.446, 23.608], [2.116, 8.644, 18.379], [7.421, 0.48, 21.666], [2.164, 4.324, 22.144], [9.283, 4.609, 19.878], [2.118, 4.613, 19.921], [2.201, 1.925, 19.767], [5.677, 3.418, 18.389], [5.678, 9.907, 19.981], [9.158, 4.322, 22.146], [7.399, 5.733, 21.666], [0.422, 6.048, 19.534], [3.964, 0.899, 19.637], [0.607, 10.07, 17.84], [5.656, 4.327, 22.148], [2.166, 2.889, 23.673], [9.124, 7.157, 19.734], [2.163, 8.139, 23.674], [0.448, 2.374, 18.056], [2.141, 9.863, 19.988], [5.675, 1.975, 19.863], [7.418, 8.457, 21.863], [7.34, 4.65, 18.146], [5.658, 5.695, 23.626], [9.291, 9.807, 19.954], [3.901, 0.478, 21.661], [9.148, 1.809, 19.754], [5.664, 9.568, 22.145], [5.656, 2.887, 23.673], [3.781, 7.416, 17.888], [3.914, 8.453, 21.855], [9.728, 0.69, 15.626], [3.908, 1.738, 23.242], [2.215, 3.403, 18.239], [3.91, 3.201, 21.847], [5.698, 7.188, 19.653], [7.412, 6.986, 23.25], [0.416, 8.457, 21.853], [0.418, 5.734, 21.661], [7.406, 3.207, 21.853], [0.446, 0.836, 19.507], [0.416, 6.991, 23.244], [2.165, 9.575, 22.146], [3.917, 5.73, 21.664], [3.891, 6.051, 16.286], [3.954, 2.296, 18.0], [2.152, 7.185, 19.837], [7.409, 1.74, 23.244], [9.168, 8.137, 23.676], [5.606, 4.65, 20.027], [7.505, 7.398, 17.694], [6.74, 6.657, 15.345], [5.322, 0.172, 16.455], [5.15, 10.239, 14.153], [2.199, 1.922, 15.328], [5.862, 0.278, 15.133], [3.758, 8.871, 14.235], [1.678, 9.771, 13.896], [5.025, 7.65, 15.424], [3.035, 9.813, 16.048], [0.284, 5.706, 15.508], [2.744, 4.338, 15.938], [0.415, 7.552, 18.016], [5.836, 8.695, 18.301], [3.975, 3.432, 13.742], [1.143, 0.332, 15.626], [9.422, 4.098, 16.486], [4.074, 10.248, 16.777], [9.4, 8.518, 13.785], [10.471, 4.914, 16.539], [7.031, 6.681, 13.42]]}, "structure_after_r2SCAN": {"cell_angstrom": [10.5, 10.5, 29.0], "elements": "Si Si O O O Si O Si Si O O Si O O Si O O O O O O Si O O Si Si Si Si O O O Si O O O O Si O Si O O O O O Si O O O Si O O Si O Si O O Si O O O Si O Si O O O O O Si O Si O O O O Hf O Hf O Hf O O Hf O Hf Hf O O Hf O O O Hf O Hf O Hf O O O Hf O Hf O Hf Hf O Hf O O O O O O O O O O O O Hf O O O O Hf Hf O O Hf O O O Hf Hf Hf O Hf O O Hf O O O Sc O O O B Sc O O O O O O Sc O Sc O B B B O", "tags": "01101100010001111011011010111101100111011111110010010011101000001100010021211111222212222112121221111122111221211121212122121212122221222111221111111111111111111111", "positions_angstrom": [[5.265, 9.789, 6.38], [7.5, 5.688, 9.402], [1.76, 6.699, 12.815], [4.364, 3.748, 6.785], [8.585, 5.23, 10.592], [1.736, 5.127, 12.338], [2.082, 4.79, 7.436], [4.171, 7.804, 8.394], [0.012, 1.104, 7.107], [3.506, 9.818, 12.01], [4.382, 6.175, 8.113], [0.307, 8.926, 6.116], [2.952, 1.602, 7.59], [9.659, 1.308, 13.388], [10.0, 9.138, 11.092], [4.823, 2.691, 11.357], [5.491, 5.353, 12.081], [5.263, 8.869, 7.758], [9.628, 2.792, 11.04], [9.412, 10.653, 11.101], [6.665, 4.502, 8.906], [4.707, 9.253, 11.01], [1.749, 2.918, 9.333], [0.81, 10.486, 6.219], [10.07, 1.465, 11.79], [8.231, 9.89, 6.352], [1.469, 7.367, 14.238], [6.291, 6.775, 11.928], [3.078, 4.711, 11.549], [1.102, 9.274, 11.392], [0.596, 0.721, 8.605], [4.476, 4.102, 12.113], [8.63, 9.388, 14.291], [3.448, 6.298, 5.744], [4.139, 8.991, 5.454], [9.421, 8.309, 12.36], [1.959, 10.402, 12.166], [5.478, 0.121, 10.552], [2.056, 1.378, 8.923], [2.911, 7.827, 14.832], [9.519, 8.295, 9.87], [4.339, 11.01, 17.953], [6.79, 6.908, 10.408], [7.516, 1.139, 14.875], [9.866, 4.321, 10.452], [1.685, 4.251, 13.714], [1.498, 8.148, 5.324], [10.365, 4.466, 8.912], [8.943, 0.497, 14.602], [6.758, 9.815, 5.694], [2.825, 8.132, 7.535], [4.76, 1.581, 10.157], [8.307, 6.558, 8.205], [2.994, 7.885, 5.928], [4.036, 8.28, 9.924], [3.198, 0.923, 10.003], [2.928, 3.858, 14.684], [8.932, 0.849, 6.744], [10.837, 8.541, 14.24], [9.318, 9.075, 5.426], [3.603, 5.219, 7.005], [0.397, 2.699, 6.997], [4.455, 2.186, 7.392], [5.073, 0.924, 6.555], [1.209, 1.299, 11.772], [0.475, 4.941, 11.44], [5.297, 2.321, 8.791], [10.45, 8.149, 7.534], [1.056, 3.74, 8.105], [5.392, 8.237, 12.111], [9.045, 8.014, 8.363], [8.076, 9.159, 7.786], [2.72, 6.844, 23.408], [8.052, 11.055, 17.93], [9.715, 6.844, 23.404], [9.72, 9.809, 17.979], [6.062, 5.824, 16.07], [4.469, 7.202, 19.412], [0.995, 5.887, 17.61], [7.908, 1.94, 19.361], [9.708, 4.034, 23.464], [2.714, 1.593, 23.414], [0.966, 2.885, 23.042], [0.97, 1.632, 21.458], [9.581, 4.402, 18.172], [9.722, 10.723, 21.944], [9.72, 1.595, 23.415], [0.966, 4.358, 21.655], [4.467, 8.134, 23.04], [7.872, 3.331, 17.798], [4.355, 5.845, 17.946], [6.217, 9.284, 23.467], [7.953, 7.227, 19.293], [6.213, 1.593, 23.4], [2.638, 9.658, 18.245], [7.975, 1.626, 21.458], [2.718, 5.471, 21.936], [9.808, 5.743, 19.767], [2.594, 5.687, 19.728], [2.78, 2.986, 19.594], [6.244, 4.603, 18.035], [6.212, 11.046, 19.773], [9.713, 5.469, 21.938], [7.953, 6.88, 21.458], [0.92, 7.138, 19.318], [4.561, 1.999, 19.403], [1.22, 11.126, 17.673], [6.21, 5.473, 21.94], [2.72, 4.036, 23.464], [9.685, 8.286, 19.461], [2.717, 9.286, 23.466], [0.962, 3.378, 17.93], [2.661, 10.944, 19.83], [6.218, 3.115, 19.637], [7.972, 9.604, 21.655], [7.993, 5.828, 17.922], [6.212, 6.842, 23.418], [9.907, 10.908, 19.702], [4.455, 1.624, 21.452], [9.678, 2.931, 19.623], [6.218, 10.715, 21.937], [6.21, 4.034, 23.464], [4.176, 8.324, 17.598], [4.468, 9.6, 21.647], [9.988, 0.48, 15.83], [4.462, 2.884, 23.034], [2.737, 4.384, 18.086], [4.464, 4.348, 21.639], [6.188, 8.311, 19.396], [7.966, 8.133, 23.042], [0.97, 9.604, 21.645], [0.972, 6.881, 21.453], [7.96, 4.354, 21.645], [0.993, 1.886, 19.339], [0.97, 8.137, 23.036], [2.719, 10.722, 21.938], [4.472, 6.877, 21.456], [4.294, 6.822, 16.114], [4.533, 3.339, 17.78], [2.681, 8.248, 19.7], [7.963, 2.887, 23.036], [9.722, 9.284, 23.467], [6.162, 5.779, 19.753], [8.034, 8.561, 17.517], [7.17, 7.222, 15.129], [5.766, 0.46, 16.223], [5.434, 10.864, 13.891], [2.522, 2.528, 15.488], [6.244, 0.66, 14.887], [4.1, 9.423, 14.031], [2.084, 10.436, 13.785], [5.469, 8.199, 15.143], [3.388, 10.372, 15.95], [0.787, 6.398, 15.281], [3.157, 5.014, 15.852], [0.981, 8.596, 17.766], [6.467, 9.846, 18.067], [4.235, 3.744, 13.718], [1.528, 0.884, 15.516], [9.902, 4.798, 16.225], [4.453, 10.871, 16.598], [9.648, 8.706, 13.614], [10.889, 5.679, 16.322], [7.2, 6.83, 13.279]]}, "run_times": ["melt and quench of 2 cells with the learned potential PET-MAD, 64 runs (164 atoms): 2,344 to 6,112 s each on 4 vCPUs (AMD EPYC, Intel Xeon).", "r²SCAN relaxation, 128 runs (164 atoms): 100 to 1,274 s each on 16 vCPUs (AMD EPYC, Intel Xeon).", "HSE06 single point, 4 runs (164 atoms): 484 to 896 s each on 16 vCPUs (AMD EPYC, Intel Xeon)."]}